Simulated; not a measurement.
{"formula": "Li2ReO3", "space_group": "R-3c", "property": "spontaneous polarisation and its reversal", "method": {"name": "the symmetry of the structure as r²SCAN relaxed it, within 0.03 Å", "program": "dft", "known_error": "A shallow polar well can be lost in this method, as that of SbSI, a real ferroelectric, was in our tests."}, "notes": ["The values leave out spin–orbit coupling.", "The remaining notes are on the crystal's structure and ground state.", "A measured crystal that otherwise matches it is reported with a distortion to a lower symmetry, which the calculated one lacks.", "A real form can lie above another if it is made at high pressure or temperature. DFT can also misrank two forms, as r²SCAN puts rutile above anatase, and hcp Co above bcc.", "With spin–orbit coupling a gap in r²SCAN is usually too narrow, so it needn't be nearer the real one than the gap without.", "The magnetic orders were compared without spin–orbit coupling, which is strong on Re, and can change which is lowest.", "r²SCAN can choose the wrong magnetic order, or give one to a crystal that really has none."], "caution": "The crystal's structure or ground state is in some doubt; see the notes after the results.", "structure": {"cell": {"a": 4.959, "c": 14.816}, "sites": [["Li", "12c", 0, 0, 0.1756], ["Re", "6b", 0, 0, 0], ["O", "18e", 0.3515, 0, 0.25]], "relaxed_in": "r²SCAN", "starting_structure": "a measured one from the Crystallography Open Database"}, "values": {"spontaneous_polarisation_μC_per_cm2": 0}, "ground_state": {"method": "r²SCAN", "program": "dft", "energy_above_hull_meV_per_atom": 123, "magnetic_order": "antiferromagnetic"}, "notes_on_the_results": {"notes": ["The polar starting structure relaxes into one that isn't polar, and so has nothing to reverse.", "The remaining notes are on the crystal's structure and ground state.", "The crystal's relaxation began in space group R3c with 12 atoms in the primitive cell, and ended within 0.03 Å of the higher symmetry of space group R-3c.", "Another structure of this formula, one built by analogy with a form of Li₂MnO₃, in space group C2/m, lies 96 meV per atom below the crystal.", "Without a U, the gap in r²SCAN of a compound with moments on an open d shell can be several times too narrow."]}}